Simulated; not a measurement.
{"material": "amorphous SiO₂/largely crystalline HfO₂ with an oxide layer of 75% Ta and 25% P", "family": "dipole layers between amorphous silica and largely crystalline hafnia", "design": {"dopant": "Ta", "codopant": "P", "share": 25}, "added_cations_1e14_per_cm2": {"P": 1.81, "Ta": 5.44}, "method": "Learned potentials made this structure. NEP89 quenched the two films, and PET-MAD relaxed them, and then, with every mass set to 25 u, melted the middle of the stack at 5000 K, held it at 3200 K for 4.5 ps, cooled it to 1400 K in 9 ps and then to 100 K, and relaxed it. r²SCAN at 500 eV (PAW, Γ point, dipole correction) then relaxed it for up to 12 steps, towards 0.12 eV/Å. Atoms tagged 0 stayed where the potentials put them, and those tagged 2 moved as one body. The undoped stacks' and crystalline oxides' values were calculated beforehand in the DFT code, with the same PAW files. A threshold shift is the vacuum step of a blank, which is the same stack with a layer of HfO₂, less this stack's. In trials with P alone, no chain of bonds joined the silica to the hafnia in 3 of 16 cells. The shift of such a cell is that of two separate faces with the oxide between them, and not of a bonded gate stack.", "check_against_measurements": "This method missed its check: for six elements, differences between mean shifts were 0.32 V off, where 0.25 was allowed and predicting no change gives 0.44. That supports a large change's direction, and not its size. The other quantities are unchecked.", "limits": "There is no silicon channel, gate metal or fixed charge, and the layer was put at the interface by hand. The potentials have no explicit long-range electrostatics. PET-MAD's energies favour large dipoles more than r²SCAN's do, so it probably exaggerates differences between layers. The slab's free faces can set its gap. The melt's height is fixed by an assumed volume for each oxide, which the added thickness mostly repeats.", "note": "This is one small glass. Its step scatters from glass to glass by 0.6 to 1.2 V, depending on the layer, so only the mean of many is a prediction. A state's shares are as the DFT code divides it among the atoms, and another division would give other shares.", "zero_of_the_shifts": "The blank only adds HfO₂ to HfO₂, which should shift nothing, yet its vacuum step lies 0.26 ± 0.05 V from that of the stack with no layer, for an unknown cause. So the zero of these shifts is unsure by about that much, and those from the blank were mostly more negative than the measured ones. This layer's mean shift is negative from the blank and positive from the stack with no layer, so the calculation doesn't show which way it moves a threshold.", "threshold_shift_of_all_cells_V": {"mean": -0.209, "standard_error": 0.077, "cells": 125, "mean_from_the_stack_with_no_layer": 0.042}, "r2SCAN": {"vacuum_step_hafnia_less_silica_eV": -1.715, "slab_gap_eV": 3.952, "highest_filled_state_shares": {"O": 0.95, "Si": 0.0, "Hf": 0.03, "Ta": 0.01, "P": 0.0}, "lowest_empty_state_shares": {"O": 0.34, "Si": 0.0, "Hf": 0.1, "Ta": 0.56, "P": 0.0}, "threshold_shift_V": 0.349, "largest_force_left_eV_per_angstrom": 0.111, "dopants": {"P": {"effective_coordination_number": 3.98, "oxygen_bond_angstrom": 1.54, "share_of_its_oxygens_on_Si": 0.25, "share_of_its_oxygens_on_Hf": 0.62}, "Ta": {"effective_coordination_number": 4.99, "oxygen_bond_angstrom": 1.941, "share_of_its_oxygens_on_Si": 0.3, "share_of_its_oxygens_on_Hf": 0.57}}, "Si_O_Si_bridges": 41, "oxygens_on_one_Si": 14, "O_O_bonds": 0}, "structure_from_the_learned_potentials": {"cell_angstrom": [10.5, 10.5, 30.0], "elements": "O O O O O Si Si O Si Si Si Si O O O O O O Si O O O Si O Si Si O Si Si O O O O O O Si O O O O Si O O O O Si Si Si O O O Si Si Si O O O O O O O Si O O O Si O O Si Si O O Hf O O O Hf Hf O O O O Hf O O Hf O O Hf O Hf O O O Hf O O O O O Hf Hf O O O O O O O Hf O O O O O O O Hf Hf Hf Hf O O O O O Hf O O Hf Hf O O Hf Hf O O Hf Hf O Hf Hf O O O O O O O O Ta Ta Ta O P O O Ta O Ta Ta O P O O O O O O O O O", "tags": "0001110111010010110000111011001110100011000101001010110000100111100011111221121121211121112222111222211222222112111211222111222222121121121112211111111111111111111111111111", "positions_angstrom": [[0.65, 7.372, 8.664], [7.923, 1.244, 8.893], [8.606, 9.774, 5.88], [2.574, 3.171, 12.831], [3.025, 0.39, 10.885], [8.135, 6.64, 9.969], [7.054, 9.508, 6.323], [9.155, 5.399, 10.241], [8.02, 2.833, 9.293], [3.387, 4.279, 16.351], [3.577, 5.791, 7.255], [3.478, 4.49, 12.512], [9.646, 9.429, 8.188], [1.666, 3.479, 5.328], [9.05, 7.958, 10.177], [0.365, 2.667, 7.426], [0.146, 3.997, 12.077], [2.888, 5.081, 11.141], [6.63, 6.561, 7.058], [2.725, 1.775, 6.95], [2.504, 6.864, 6.656], [7.392, 6.573, 8.503], [4.142, 1.48, 10.456], [0.848, 1.472, 11.576], [9.316, 7.796, 14.806], [6.426, 0.661, 8.63], [5.292, 0.558, 9.748], [10.184, 4.172, 10.538], [10.016, 9.482, 6.62], [9.395, 3.806, 5.555], [9.38, 2.852, 10.118], [1.019, 4.116, 9.642], [4.544, 3.742, 15.356], [0.58, 0.2, 6.437], [9.089, 9.362, 15.139], [1.262, 1.297, 7.439], [8.175, 3.65, 7.868], [7.003, 2.709, 5.629], [6.836, 3.311, 10.364], [1.883, 3.989, 15.786], [0.353, 3.848, 6.28], [1.536, 0.612, 8.868], [5.041, 6.431, 7.347], [6.976, 2.926, 13.171], [3.737, 4.37, 6.509], [4.039, 7.071, 13.587], [5.783, 1.675, 5.938], [3.136, 2.977, 5.944], [1.519, 9.977, 15.294], [4.432, 2.27, 5.211], [5.085, 4.416, 12.254], [7.929, 3.869, 6.282], [2.615, 4.298, 9.773], [1.453, 0.394, 10.492], [6.676, 9.743, 7.896], [6.801, 7.912, 6.153], [5.627, 1.62, 7.573], [6.175, 0.134, 5.496], [4.988, 1.997, 11.701], [0.434, 5.36, 6.896], [0.163, 8.031, 6.203], [10.316, 8.582, 9.4], [0.648, 9.465, 10.504], [6.324, 9.61, 13.113], [0.723, 2.19, 17.607], [0.928, 6.899, 7.109], [2.892, 5.455, 8.686], [7.207, 5.324, 6.171], [6.088, 3.167, 11.869], [0.997, 2.72, 12.662], [3.423, 2.837, 9.746], [2.041, 8.066, 16.565], [3.323, 2.095, 19.11], [1.588, 0.041, 22.776], [10.332, 8.146, 24.786], [3.311, 5.837, 21.194], [6.581, 7.709, 18.759], [3.335, 1.458, 23.259], [7.185, 0.605, 14.968], [10.227, 1.455, 21.155], [6.837, 0.088, 24.731], [9.17, 1.76, 16.116], [10.333, 6.706, 23.262], [7.522, 4.149, 18.325], [4.836, 3.33, 19.886], [8.503, 5.417, 20.496], [5.084, 7.821, 22.972], [3.599, 8.915, 20.988], [1.801, 9.801, 20.754], [6.864, 1.209, 21.125], [5.085, 9.294, 24.361], [8.596, 5.292, 22.777], [3.335, 0.088, 24.732], [8.582, 7.818, 22.975], [6.244, 2.768, 15.105], [3.387, 1.023, 21.076], [3.309, 0.684, 17.411], [6.831, 8.147, 24.789], [5.084, 2.572, 22.969], [6.836, 5.337, 24.731], [5.085, 4.044, 24.36], [1.468, 5.184, 20.625], [4.733, 8.718, 18.149], [10.338, 5.337, 24.736], [3.335, 5.339, 24.734], [3.336, 8.148, 24.787], [8.596, 0.041, 22.777], [1.587, 5.291, 22.777], [10.337, 0.086, 24.734], [1.575, 10.097, 17.489], [10.293, 9.37, 20.711], [8.585, 2.569, 22.974], [3.448, 3.477, 17.739], [1.793, 3.224, 20.05], [6.233, 1.867, 17.076], [1.584, 7.819, 22.976], [8.323, 6.621, 18.897], [5.251, 0.037, 17.241], [3.333, 6.708, 23.261], [6.832, 6.708, 23.262], [1.585, 9.294, 24.362], [5.184, 0.896, 19.167], [6.752, 6.531, 21.04], [2.114, 8.768, 18.875], [5.09, 0.045, 22.776], [10.337, 2.897, 24.784], [8.585, 9.292, 24.361], [6.833, 2.898, 24.785], [1.588, 2.569, 22.972], [1.587, 4.043, 24.361], [8.626, 10.426, 20.67], [3.337, 2.897, 24.786], [6.937, 9.229, 20.246], [5.19, 5.149, 20.705], [6.834, 1.459, 23.261], [4.87, 6.458, 19.133], [7.057, 3.981, 20.793], [8.588, 4.043, 24.361], [5.099, 10.177, 20.792], [5.265, 9.551, 15.41], [6.723, 2.55, 19.332], [10.336, 1.456, 23.26], [5.086, 5.294, 22.775], [9.967, 4.054, 19.844], [7.264, 4.413, 15.574], [5.014, 1.175, 14.167], [1.512, 0.735, 19.328], [9.75, 4.452, 16.584], [7.198, 9.676, 17.558], [5.566, 6.917, 14.243], [0.039, 2.3, 19.472], [0.208, 3.063, 15.959], [7.953, 5.44, 16.929], [8.693, 1.475, 19.156], [5.904, 10.468, 14.355], [3.561, 5.913, 16.704], [3.251, 5.675, 13.607], [3.3, 7.159, 18.117], [10.334, 6.277, 21.146], [6.51, 7.687, 12.773], [8.61, 0.028, 16.512], [4.612, 7.663, 12.191], [1.734, 8.489, 15.095], [6.577, 6.725, 17.039], [0.384, 2.431, 14.121], [9.062, 6.828, 16.017], [7.029, 6.799, 11.169], [2.021, 6.127, 18.949], [8.287, 7.513, 13.563], [0.5, 7.766, 14.483], [10.072, 10.036, 17.56], [2.964, 8.153, 14.227]]}, "structure_after_r2SCAN": {"cell_angstrom": [10.5, 10.5, 30.0], "elements": "O O O O O Si Si O Si Si Si Si O O O O O O Si O O O Si O Si Si O Si Si O O O O O O Si O O O O Si O O O O Si Si Si O O O Si Si Si O O O O O O O Si O O O Si O O Si Si O O Hf O O O Hf Hf O O O O Hf O O Hf O O Hf O Hf O O O Hf O O O O O Hf Hf O O O O O O O Hf O O O O O O O Hf Hf Hf Hf O O O O O Hf O O Hf Hf O O Hf Hf O O Hf Hf O Hf Hf O O O O O O O O Ta Ta Ta O P O O Ta O Ta Ta O P O O O O O O O O O", "tags": "0001110111010010110000111011001110100011000101001010110000100111100011111221121121211121112222111222211222222112111211222111222222121121121112211111111111111111111111111111", "positions_angstrom": [[0.65, 7.372, 8.664], [7.923, 1.244, 8.893], [8.606, 9.774, 5.88], [2.651, 3.104, 12.744], [3.043, 0.385, 10.883], [8.238, 6.553, 9.904], [7.054, 9.508, 6.323], [9.342, 5.373, 10.072], [8.058, 2.819, 9.281], [3.814, 3.884, 16.365], [3.577, 5.791, 7.255], [3.586, 4.409, 12.473], [9.646, 9.429, 8.188], [1.666, 3.479, 5.328], [9.05, 7.93, 10.168], [0.365, 2.667, 7.426], [0.206, 3.978, 12.041], [2.993, 5.08, 11.138], [6.63, 6.561, 7.058], [2.725, 1.775, 6.95], [2.504, 6.864, 6.656], [7.392, 6.573, 8.503], [4.198, 1.449, 10.492], [0.861, 1.449, 11.549], [9.701, 7.409, 14.736], [6.426, 0.661, 8.63], [5.308, 0.523, 9.748], [10.287, 4.116, 10.479], [10.016, 9.482, 6.62], [9.395, 3.806, 5.555], [9.437, 2.823, 10.076], [1.152, 3.971, 9.65], [5.004, 3.413, 15.381], [0.58, 0.2, 6.437], [9.424, 8.931, 15.195], [1.262, 1.297, 7.439], [8.175, 3.65, 7.868], [7.003, 2.709, 5.629], [6.894, 3.269, 10.368], [2.346, 3.52, 15.758], [0.353, 3.848, 6.28], [1.536, 0.612, 8.868], [5.041, 6.431, 7.347], [7.136, 2.827, 13.129], [3.737, 4.37, 6.509], [4.343, 6.869, 13.558], [5.783, 1.675, 5.938], [3.136, 2.977, 5.944], [1.797, 9.694, 15.261], [4.432, 2.27, 5.211], [5.19, 4.319, 12.224], [7.929, 3.869, 6.282], [2.723, 4.275, 9.777], [1.474, 0.374, 10.48], [6.676, 9.743, 7.896], [6.801, 7.912, 6.153], [5.627, 1.62, 7.573], [6.175, 0.134, 5.496], [5.073, 1.897, 11.751], [0.434, 5.36, 6.896], [0.163, 8.031, 6.203], [10.314, 8.577, 9.397], [0.66, 9.45, 10.495], [6.787, 9.318, 13.057], [1.239, 1.652, 17.539], [0.928, 6.899, 7.109], [2.892, 5.455, 8.686], [7.207, 5.324, 6.171], [6.184, 3.069, 11.869], [1.061, 2.695, 12.611], [3.564, 2.835, 9.77], [2.43, 7.732, 16.452], [3.804, 1.615, 19.052], [2.071, -0.596, 22.706], [10.816, 7.51, 24.716], [3.788, 5.274, 21.144], [7.021, 7.164, 18.794], [3.819, 0.821, 23.19], [7.66, 0.312, 14.907], [10.708, 0.868, 21.085], [7.32, -0.549, 24.661], [9.624, 1.396, 16.161], [10.817, 6.07, 23.193], [8.068, 3.77, 18.483], [5.315, 2.809, 19.828], [8.951, 4.807, 20.36], [5.567, 7.184, 22.902], [4.06, 8.337, 20.896], [2.282, 9.262, 20.676], [7.356, 0.634, 21.06], [5.568, 8.657, 24.291], [9.079, 4.656, 22.707], [3.818, -0.548, 24.662], [9.065, 7.182, 22.905], [6.668, 2.43, 15.077], [3.864, 0.444, 21.014], [3.787, 0.239, 17.363], [7.314, 7.51, 24.719], [5.568, 1.936, 22.899], [7.319, 4.7, 24.662], [5.568, 3.407, 24.29], [1.922, 4.641, 20.56], [5.234, 8.271, 18.166], [10.821, 4.701, 24.666], [3.818, 4.702, 24.664], [3.819, 7.512, 24.717], [9.079, -0.596, 22.707], [2.07, 4.654, 22.707], [10.82, -0.55, 24.664], [2.004, 9.724, 17.411], [10.777, 8.804, 20.611], [9.068, 1.933, 22.904], [3.882, 3.076, 17.748], [2.284, 2.685, 20.017], [6.696, 1.437, 17.091], [2.067, 7.182, 22.906], [8.845, 6.167, 18.832], [5.734, -0.406, 17.224], [3.816, 6.072, 23.192], [7.316, 6.071, 23.193], [2.068, 8.657, 24.292], [5.66, 0.406, 19.143], [7.221, 5.961, 20.908], [2.589, 8.345, 18.762], [5.573, -0.592, 22.706], [10.82, 2.26, 24.714], [9.068, 8.656, 24.292], [7.316, 2.261, 24.715], [2.071, 1.933, 22.902], [2.07, 3.406, 24.291], [9.12, 9.854, 20.591], [3.82, 2.26, 24.716], [7.415, 8.673, 20.222], [5.642, 4.608, 20.639], [7.317, 0.823, 23.191], [5.293, 5.968, 19.085], [7.51, 3.396, 20.839], [9.072, 3.406, 24.291], [5.554, 9.615, 20.71], [5.795, 9.186, 15.361], [7.216, 2.028, 19.344], [10.82, 0.82, 23.19], [5.569, 4.657, 22.705], [10.493, 3.496, 19.819], [7.837, 3.901, 15.707], [5.444, 0.816, 14.144], [1.994, 0.246, 19.294], [10.326, 4.071, 16.84], [7.659, 9.282, 17.573], [5.852, 6.627, 14.228], [0.534, 1.742, 19.416], [0.629, 2.7, 15.989], [8.505, 5.06, 16.978], [9.169, 0.96, 19.092], [6.381, 10.15, 14.316], [3.937, 5.522, 16.672], [3.443, 5.539, 13.633], [3.739, 6.748, 18.105], [10.784, 5.695, 21.078], [6.839, 7.388, 12.782], [9.037, -0.339, 16.546], [4.94, 7.46, 12.182], [2.071, 8.218, 15.02], [7.073, 6.283, 17.013], [0.5, 2.384, 14.083], [9.547, 6.329, 15.877], [7.216, 6.482, 11.17], [2.49, 5.71, 18.962], [8.644, 7.155, 13.517], [0.871, 7.473, 14.368], [10.501, 9.62, 17.56], [3.319, 8.029, 14.141]]}, "run_times": ["melt and quench of 2 cells with the learned potential PET-MAD, 64 runs (172 atoms): 3,131 to 8,071 s each on 4 vCPUs (AMD EPYC).", "r²SCAN relaxation, 128 runs (172 atoms): 114 to 1,486 s each on 16 vCPUs (AMD EPYC, Intel Xeon).", "HSE06 single point, 4 runs (172 atoms): 612 to 1,026 s each on 16 vCPUs (AMD EPYC, Intel Xeon)."]}